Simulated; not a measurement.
{"step": "HI* → H* + I*", "covered_by": "O*, 10 in the cell, or 10.7 a nm²", "face": "NiAl(110)", "about": "Part of a network of reactions for the thermal atomic layer deposition of NiAl on itself. The slab was cut from the crystal at rev-vdW-DF2's lattice (a = 2.881 Å), and is 6.2 Å thick, with its lowest 50% of atoms held and Al and Ni outermost. In rev-vdW-DF2 it had the lowest surface energy of 8 endings of 5 low-index faces that aren't polar, each in its smallest cell, at chemical potentials midway between those of the film's equilibria with its two neighbouring solids. In rev-vdW-DF2's tests of this slab with Cl, CO and an adatom, a finer k-mesh than the energies' moved an energy of adsorption by up to 0.02 eV (1.2%), a wider cell (where the site was the same) by 0.01 eV (1.1%), and more held layers by 0.04 eV (2.9%), where the percentages are of those energies' mean size.", "method": "Plane-wave PAW DFT in our DFT code. rev-vdW-DF2 made the structures and vibrations, from starts that learned potentials proposed, and r²SCAN+rVV10, optB88-vdW and RPBE are single points on those structures. optB88-vdW is close kin to rev-vdW-DF2, so their agreement shows little. RPBE has no dispersion, so it binds large fragments too weakly, to the slab and to each other. A star marks what is adsorbed. Energies are electronic, with no zero-point energy unless they say so. PET-MAD ran with D3 dispersion. The slab is Al32Ni32, with its lowest 32 atoms held, in a cell of 0.94 nm² by 22.5 Å, with a dipole correction. Its k-mesh is 2×2 shifted for structures and 3×3 for energies, which are extrapolated from a Gaussian smearing of 0.2 eV. Each energy had a search for lower electronic states. rev-vdW-DF2's also tested for a magnet, and the other methods have spin only where it found one. In a bond or a structure the slab's atoms are marked (s) and the layer's (l), and z is from the slab's highest atom under the layer alone. Atoms count as bonded within 1.22 times the sum of their covalent radii plus 0.1 Å, and hollows of different stacking aren't told apart. Wavenumbers are with the slab held still, so by the reduced mass the stretch of a bond to one of its atoms is too low, by up to about half where that atom is much the lighter. The layer is held still too, so the stretch of a heavy atom's bond to one of its light atoms can be several times too low. The layer's copies are spectators, and whatever the equation names is added to them. Every structure has that same count, which stay whole on the slab but are arranged anew, and its energy is taken against the layer alone, as its own search arranged it, which needn't be the lowest way. What is added can squeeze the spectators into the rest of a small cell, which can cost more than on a wide face at this coverage. Only a metal atom that is added, bare or in a complex, may bond to spectators, and not if one of its ligands is their like. Any other bond to one counts as another species, and so as another step. Whether such a layer would form, or last at a process's temperature, isn't tested here. Each reactant and product is at its lowest found, in a cell of its own with the whole layer.", "the_layer_alone_in_rev-vdW-DF2": {"copies_by_their_bonds": {"O to 2 Al and 1 Ni": 8, "O to 2 Al": 2}, "it_rebuilds_the_face": "It moves atoms of the slab by up to about 1.0 Å."}, "search": "The learned potential PET-MAD began 18 scans and 40 guesses with the bonds half made, tried tops in 64 further arrangements of the spectators, and refined the lowest. DFT tried 2 of its lowest paths, and a lower one may exist. Moves between sites, of the spectators too, are taken to be faster than the step.", "known_errors": ["Against 15 barriers of small molecules on Ru, Rh, Ir and NiAl, derived from measurements (three are those of functionals that match molecular beams, one of them RPBE), the mean absolute error was 0.41 eV (46% of the mean size) in rev-vdW-DF2, 0.50 (55%) in r²SCAN+rVV10, 0.35 (39%) in optB88-vdW and 0.16 (18%) in RPBE. On average rev-vdW-DF2 put the 7 from the gas 0.56 eV (77%) too low, the 5 splittings on the surface 0.29 eV (31%) too low and the 3 recombinations 0.28 eV (22%) too high. In rev-vdW-DF2, 29 differences between them of over 0.2 eV (0.87 on average) were 58% off, and 86% had the right sign. So rev-vdW-DF2 missed our pass mark (0.2 eV and 25%, with differences under 50% off and 85% right in sign). RPBE met it. Trends between faces are barely tested. No measured case had a halogen, a precursor or a large ligand, or was on Mo or a silicide.", "That check is of clean faces. Among spectators only two values were checked, water's binding among O on Ru and CO's barrier to burning among O on Rh (with 0.44 of a layer, against the measured 0.5), and the mean absolute error was 0.18 eV (20% of the mean size) in rev-vdW-DF2, 0.33 (37%) in r²SCAN+rVV10, 0.18 (21%) in optB88-vdW and 0.27 (30%) in RPBE. These are too few for a pass.", "A lower arrangement may exist. A fragment that is no step's reactant has seldom had such a start.", "Of 161 random states and tops on covered faces, a search twice as long from another seed found one lower by over 0.1 eV for 29 (18%), by 1.12 eV at most, and only a higher one for 25. It found one for 1 of the 2 that had none.", "In 14 random cases with no spin in the narrower cells, VASP's r²SCAN+rVV10 gave the saddles' heights over their two ends within 0.008 eV of this program's on average (1.0% of their mean size), and 0.04 eV at worst."], "outcome": "The top is a saddle that was converged on DFT's forces, with a negative curvature along its mode. DFT relaxations from its two sides gave the structures before and after it. Those could stop at 0.05 eV/Å, so either may be a shelf and no true minimum. The saddle's mode hardly changes the reacting I–H distance, so it's mainly another motion, such as a turn, a slide or an approach to the slab.", "top_above_the_reactants_eV": {"covered": {"rev-vdW-DF2": 0.2, "r²SCAN+rVV10": 0.23, "optB88-vdW": 0.15, "RPBE": 0.06, "range": "0.17 eV, 106% of their mean size (0.08 eV without RPBE)"}}, "top_above_the_free_molecule_eV": {"covered": {"rev-vdW-DF2": -0.17, "r²SCAN+rVV10": -0.34, "optB88-vdW": -0.16, "RPBE": 0.31, "range": "0.65 eV, 265% of their mean size (0.18 eV without RPBE)", "signs": "differ, but only by RPBE's"}}, "top_above_the_products_eV": {"covered": {"rev-vdW-DF2": 1.54, "r²SCAN+rVV10": 1.96, "optB88-vdW": 1.41, "RPBE": 1.15, "range": "0.81 eV, 53% of their mean size (0.55 eV without RPBE)"}}, "reaction_energy_eV": {"covered": {"rev-vdW-DF2": -1.34, "r²SCAN+rVV10": -1.74, "optB88-vdW": -1.25, "RPBE": -1.1, "range": "0.64 eV, 47% of their mean size (0.49 eV without RPBE)", "signs": "agree"}, "clean": {"rev-vdW-DF2": -1.55, "r²SCAN+rVV10": -1.88, "optB88-vdW": -1.45, "RPBE": -1.32}}, "rates": {"about": "By transition-state theory, at kT/h over the highest in free energy of the top and the two sides, with no tunnelling, diffusion or count of equivalent paths. Where two fragments meet, a constant is per site, and is to be multiplied by both coverages. The adsorbate's atoms vibrate harmonically on a rigid slab, with imaginary modes and those under 50 cm⁻¹ raised to that, which understates the entropy of what is loosely bound. They leave out the layer's own vibrations and the entropy of its arrangements.", "°C": [200, 300, 400], "forward": {"rev-vdW-DF2_zero_point_change_to_the_top_eV": -0.03, "rev-vdW-DF2_prefactor_over_the_top_at_300_°C_per_s": "1.1e+13", "log10_rate_constant_per_s": {"rev-vdW-DF2": [11.2, 11.6, 11.8], "r²SCAN+rVV10": [10.9, 11.3, 11.6], "optB88-vdW": [11.7, 11.9, 12.1], "RPBE": [12.7, 12.8, 12.9], "range": [1.8, 1.5, 1.3], "range_without_RPBE": [0.8, 0.6, 0.5]}}, "backward": {"rev-vdW-DF2_zero_point_change_to_the_top_eV": -0.05, "rev-vdW-DF2_prefactor_over_the_top_at_300_°C_per_s": "9.8e+13", "log10_rate_constant_per_s": {"rev-vdW-DF2": [-2.0, 0.9, 2.9], "r²SCAN+rVV10": [-6.5, -2.8, -0.3], "optB88-vdW": [-0.6, 2.0, 3.9], "RPBE": [2.1, 4.3, 5.8], "range": [8.6, 7.1, 6.1], "range_without_RPBE": [5.9, 4.8, 4.2]}}, "from_the_gas": {"about": "Of an ideal gas that is trapped at every collision, and then either leaves or takes this step, on 15 sites a nm². It assumes a free way to where the path begins, which may be a ready hole in the layer, so the real chance may be orders of magnitude lower.", "collisions_per_site_and_s_at_10_Pa": [7100.0, 6500.0, 6000.0], "log10_chance_per_collision_if_the_way_in_is_free": {"rev-vdW-DF2": [-0.3, -0.4, -0.5], "r²SCAN+rVV10": [0.0, 0.0, 0.0], "optB88-vdW": [-0.4, -0.5, -0.5], "RPBE": [-5.1, -4.4, -3.9], "range": [5.1, 4.4, 3.9], "range_without_RPBE": [0.4, 0.5, 0.5]}}}, "in_rev-vdW-DF2": {"apart": {"HI*": "no bond to the slab", "H*": "H to 2 Ni", "I*": "I to 2 Al and 2 Ni"}, "along_the_path": {"before": {"eV_against_the_top_on_the_structures_mesh": -0.06, "parting_I1–H2_Å": 1.63, "bonded": "no bond to the slab"}, "top": {"eV_against_the_top_on_the_structures_mesh": 0.0, "parting_I1–H2_Å": 1.64, "bonded": "it lies clear of the slab"}, "after": {"eV_against_the_top_on_the_structures_mesh": -1.18, "parting_I1–H2_Å": 2.88, "bonded": "I to 2 Al and 1 Ni; H to 2 Ni"}}, "at_the_top": {"bonds_to_the_slab_Å": "none, and the nearest contact is 2.87 Å", "own_bonds_Å": {"I1–H2": 1.64}, "bader_charge_e": 0.03, "bader_charges_e": {"I1": 0.09, "H2": -0.06}, "work_function_eV": {"the_layer_alone": 5.43, "with_it": 5.33}, "wavenumbers_cm-1": "181i 3i 23 30 117 2099", "to_the_nearest_spectators_Å": ["H2–O(l) 2.99", "I1–O(l) 3.77", "I1–O(l) 3.78"], "structure_Å": "I1 0.00 0.00 2.66; H2 0.73 0.98 1.56; O(l) 2.13 3.01 -0.12; O(l) -2.57 1.08 0.12; O(l) 1.88 -2.07 0.12"}}, "notes": ["On the clean face's lowest proposed path DFT found no saddle, as it only falls towards the products, so there is no top to compare.", "HI* is bound differently on the clean face (H to 1 Ni), so the two faces' values are of unlike states.", "In RPBE the reactant lies above the free molecule at this structure, so barriers and rates from that state mean little there."], "doubts": ["The barrier to getting through the layer from the gas has no estimate here, and may be what limits this step.", "Some of these results are doubtful; see the notes after them."], "notes_on_the_results": {"doubts": ["HI*, with the layer, moves an atom of the slab by about 1.16 Å, so it doesn't simply lie on the face as that was cut.", "In rev-vdW-DF2 2 of 5 starts of HI* didn't stay as they were. The lowest of those became H* + I*, 1.20 eV below the given state, which may be short-lived.", "In rev-vdW-DF2 1 of 5 starts of HI* on the clean face didn't stay as they were. The lowest of those became H* + I*, 1.49 eV below the given state, which may be short-lived.", "H*, with the layer, moves an atom of the slab by about 1.2 Å, so it doesn't simply lie on the face as that was cut.", "I*, with the layer, moves an atom of the slab by about 1.22 Å, so it doesn't simply lie on the face as that was cut.", "The top, with the layer, moves an atom of the slab by about 1.17 Å, so it doesn't simply lie on the face as that was cut."]}, "run_times": ["a search for a fragment's layers with the learned potential PET-MAD (80 atoms): 1,300 s on 16 vCPUs (AMD EPYC).", "anneals by molecular dynamics, and relaxations with a learned potential, and not DFT (74 atoms): 142 s on one shared H100.", "relaxations with a learned potential, and not DFT (74 atoms): 2 s on one shared H100.", "rev-vdW-DF2 relaxation of a slab in our DFT code, 5 runs (74 atoms): 28 to 51 s each on 16 vCPUs (AMD EPYC).", "rev-vdW-DF2 single point on a slab in our DFT code, with a search for lower electronic states, 3 runs (74 to 76 atoms): 23 to 237 s each on 16 vCPUs (AMD EPYC, Intel Xeon).", "a search for a fragment's poses with the learned potential PET-MAD (66 atoms): 133 s on 16 vCPUs (AMD EPYC).", "a search for a step's saddles with the learned potential PET-MAD, 2 runs (66 to 76 atoms): 774 to 1,250 s each on 16 vCPUs (AMD EPYC).", "a search for a fragment's poses among spectators with the learned potential PET-MAD (76 atoms): 279 s on 16 vCPUs (AMD EPYC).", "rev-vdW-DF2 search for a saddle and its ends in our DFT code, with the learned potential PET-MAD choosing the steps (76 atoms): 7,027 s on 16 vCPUs (Intel Xeon).", "r²SCAN+rVV10 single point on a slab in our DFT code, with a search for lower electronic states, 2 runs (74 to 76 atoms): 91 to 208 s each on 16 vCPUs (AMD EPYC, Intel Xeon).", "optB88-vdW single point on a slab in our DFT code, with a search for lower electronic states, 2 runs (74 to 76 atoms): 22 to 90 s each on 16 vCPUs (AMD EPYC, Intel Xeon).", "RPBE single point on a slab in our DFT code, with a search for lower electronic states, 2 runs (74 to 76 atoms): 19 to 21 s each on 16 vCPUs (AMD EPYC).", "rev-vdW-DF2 force constants of an adsorbate by finite differences in our DFT code (76 atoms): 134 s on 16 vCPUs (AMD EPYC)."]}